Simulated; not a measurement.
{"formula": "Pt5SnSi", "space_group": "P4/mmm", "property": "Bader charges", "method": {"name": "r²SCAN, with Bader's analysis of the density", "program": "our DFT code", "known_error": "In our tests on over 100 crystals, our DFT code's and VASP's mean charges of an element differed by 0.01 e in the median, and by about 0.3 e at most, in perchlorates, where our DFT code's match a calculation with all the electrons."}, "notes": ["Sites are numbered by element in the order of the structure's list, and are given only where an element's atoms differ by 0.05 e or more.", "A Bader charge is not an oxidation state: in a salt it's usually smaller, and in an alloy it also counts how the atoms share the space.", "Our own script averages the atoms' charges, and gives any maximum of the density on a bond between two like atoms of a non-metal or metalloid to those atoms.", "Electrons between the atoms, as in an electride, count as an atom's unless the density has a maximum there.", "The values leave out spin–orbit coupling."], "values": {"mean_charges_e": {"Pt": -0.57, "Sn": 1.23, "Si": 1.63}, "charges_of_unlike_sites_e": {"Pt1": -0.5, "Pt2": -0.59}, "mean_basin_volumes_Å3": {"Pt": 18.1, "Sn": 13.7, "Si": 7.4}}, "structure": {"cell": {"a": 3.978, "c": 7.042}, "sites": [["Pt", "1a", 0, 0, 0], ["Pt", "4i", 0, 0.5, 0.2956], ["Sn", "1c", 0.5, 0.5, 0], ["Si", "1b", 0, 0, 0.5]], "relaxed_in": "r²SCAN", "starting_structure": "a calculated one from the Materials Project"}, "ground_state": {"method": "r²SCAN", "program": "our DFT code", "energy_above_hull_meV_per_atom": 0, "magnetic_order": "none"}, "run_times": {"this_property": ["Our DFT code, r²SCAN single point with Bader charges (7 atoms, 810 k-points): 23 s on 4 vCPUs (AMD EPYC)."]}}